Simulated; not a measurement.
{"formula": "Sc7Sn3N2", "space_group": "Cmmm", "property": "electric field gradients and quadrupole couplings", "method": {"name": "r²SCAN", "program": "dft", "known_error": "In our tests on 74 crystals, none a known magnet or with a U, 83 quadrupole couplings lay typically 10% from the measured ones, but small ones can be far off, and in four salts with nearly degenerate d orbitals Fe's Mössbauer splittings were mostly 1.6 to 3 times too large."}, "notes": ["The gradients are for atoms at rest. Vzz is the tensor's principal value of largest size. A coupling is the size of eQVzz/h, for the isotope's tabulated quadrupole moment Q (Stone, IAEA, INDC(NDS)-0833, 2021). A site's number counts its element's sites in the structure's order.", "Spin–orbit coupling is left out, which can move the gradients at and beside Sn. In our tests it moved some heavy elements' by next to nothing, and Bi's in Bi₂Se₃ by over half.", "The gradients are those of the magnetic state, whose order, uneven filling of the orbitals or slight distortion can give a site a gradient or an asymmetry that the structure's symmetry forbids. Where it makes a site's atoms differ, the largest is given. An NQR line leaves out the hyperfine field of that order, which would split it."], "caution": "Some of these results are doubtful; see the notes after them.", "values": {"sites": {"Sc1": {"Vzz_1e21_V_per_m2": -7.27, "asymmetry": 0.02, "Vzz_axis": "along b (towards a neighbouring N)", "isotope": "45Sc", "quadrupole_coupling_size_MHz": 38.7, "highest_NQR_line_MHz": 8.29}, "Sc2": {"Vzz_1e21_V_per_m2": -2.48, "asymmetry": 0.25, "Vzz_axis": "along b (towards a neighbouring N)", "isotope": "45Sc", "quadrupole_coupling_size_MHz": 13.2, "highest_NQR_line_MHz": 2.81}, "Sc3": {"Vzz_1e21_V_per_m2": -7.88, "asymmetry": 0.02, "Vzz_axis": "along a (towards a neighbouring N)", "isotope": "45Sc", "quadrupole_coupling_size_MHz": 41.9, "highest_NQR_line_MHz": 8.98}, "Sc4": {"Vzz_1e21_V_per_m2": -8.48, "asymmetry": 0.11, "Vzz_axis": "along c (towards a neighbouring N)", "isotope": "45Sc", "quadrupole_coupling_size_MHz": 45.1, "highest_NQR_line_MHz": 9.66}, "Sn1": {"Vzz_1e21_V_per_m2": null}, "Sn2": {"Vzz_1e21_V_per_m2": 7.25, "asymmetry": 0.21}, "N": {"Vzz_1e21_V_per_m2": 1.03, "asymmetry": 0.94, "isotope": "14N", "quadrupole_coupling_size_MHz": 0.507, "highest_NQR_line_MHz": 0.5}}}, "structure": {"cell": {"a": 4.433, "b": 23.041, "c": 4.372}, "sites": [["Sc", "2a", 0, 0, 0], ["Sc", "4i", 0, 0.1969, 0], ["Sc", "4i", 0, 0.4022, 0], ["Sc", "4j", 0, 0.0967, 0.5], ["Sn", "2c", 0.5, 0, 0.5], ["Sn", "4j", 0, 0.3089, 0.5], ["N", "4i", 0, 0.0972, 0]], "relaxed_in": "r²SCAN", "starting_structure": "a calculated one from the Alexandria database"}, "ground_state": {"method": "r²SCAN", "program": "dft", "energy_above_hull_meV_per_atom": 53, "magnetic_order": "ferromagnetic", "kind_of_order_is_decided_in_this_method": false}, "notes_on_the_results": {"notes": ["In 10²¹ V/m², Vzz comes out as −0.15 (asymmetry 0.70) at Sn1. That isn't given as a value, since it changes much with the k-points.", "At Sn2 and N, a coarser mesh of k-points may change the gradient by up to a quarter, or by 0.04 × 10²¹ V/m² where it is small.", "Where the asymmetry is near 1, Vzz's sign and axis say little.", "The remaining notes are on the crystal's structure and ground state.", "Another structure of this formula, one from Alexandria in space group I4/mmm, lies 38 meV per atom below the crystal.", "The magnetic order is undecided, since the lowest states are too close to rank with confidence. DFT often gives a metal weak moments that the real one lacks, so this one's may not be real."]}, "run_times": {"this_property": ["r²SCAN single point with electric field gradients, 2 runs (12 atoms, spin-polarised): 38 s (480 k-points) and 60 s (800 k-points) on 16 vCPUs (AMD EPYC)."]}}